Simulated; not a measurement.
{"material": "Sc(0001) on B-ended TiB₂(0001) (aluminium diboride structure)", "family": "metal films on borides", "design": {"metal": "Sc(0001)", "substrate": "TiB2(0001):B"}, "interface": "Sc(0001) on B-ended TiB₂(0001) (aluminium diboride structure)", "metal_structure": "hcp", "model": "A clean film on a clean face, at 0 K. It is strained to a common cell with at least six of its atoms to a layer, and never to a smaller one or a multiple of that, even where the two lattices match, so it usually meets the face at many different sites. The work of adhesion is the work to part them, or twice the metal's surface energy if that is less. The contact angle follows from it by the Young–Dupré equation.", "method": "r²SCAN+rVV10 with PAW at 450 eV, in the DFT code. The learned potential PET-MAD searched for the face's reconstruction and the film's placing, and DFT relaxed the lowest that it found, with the ceramic's lower half held and the film's outer layers rigid. There is no dipole correction. Each material's crystal and surface energy, and an insulator's band edges, were calculated once beforehand, and aren't among this design's timed runs.", "check_against_measurements": {"summary": "The work of adhesion was compared with published wetting, mostly read at second hand (Samsonov 1973, Passerone 2006 and 2007, and others). Nearly all is of liquid drops, whose works were divided by 0.78, the median ratio of the liquids' measured tensions to the calculated surface energies. On 18 pairs, changes were 1.21 J/m² off, against 1.36 for predicting none. All 18 were calculated to wet fully, though 13 were measured at over 90°, perhaps on oxidised faces. Each value is then twice the metal's surface energy, whatever the substrate. With one disputed pair, Cu on TiB₂, the method is no better than predicting no change. The height is unchecked. Those pairs are all on TiB₂, ZrB₂ and HfB₂, so the other borides are unchecked, as are films of Sb, Bi and compounds.", "properties": {"work of adhesion": {"bar": "missed, with an error in a change of 1.21 J/m² where at most 0.45 was allowed, and 55% of signs right where 80% were needed", "least_change_taken_as_resolved": "1.3 J/m²"}}}, "known_limit": "The work to part is the strained film's, while the metal's surface energy is the unstrained one. The contact angle, the cap on the work of adhesion and any interface energy therefore mix the two, and may be biased where the strain changes the film's area by over 5%, as it does in this cell. The size of that bias wasn't calculated.", "caution": "Some of these results are doubtful; see the notes after them.", "work_of_adhesion_J_per_m2": 3.0, "work_to_part_J_per_m2": 6.01, "work_to_part_before_sides_relax_J_per_m2": 6.9, "work_to_part_by_PET_MAD_J_per_m2": 5.3, "given_back_as_sides_relax_J_per_m2": {"film": 0.73, "ceramic": 0.16}, "contact_angle_degrees": 0, "metal_surface_energy_J_per_m2": 1.5, "ceramic_surface_energy_mean_of_both_faces_J_per_m2": 4.68, "first_layer_above_highest_ceramic_atom_angstrom": 1.73, "first_layer_to_nearest_ceramic_atom": {"Sc–Ti": {"least_angstrom": 3.36, "mean_angstrom": 3.38, "film_atoms": 7, "film_atoms_near_the_least": 7, "near_means_within_angstrom": 0.35}, "Sc–B": {"least_angstrom": 2.4, "mean_angstrom": 2.44, "film_atoms": 7, "film_atoms_near_the_least": 7, "near_means_within_angstrom": 0.35}}, "in_the_top_angstrom_of_a_cell_of_the_bare_face": "2 B", "area_angstrom2": 71.2, "film_principal_strains": [0.0327, 0.0327], "angle_as_laid_between_film_shortest_in_plane_bond_and_face_shortest_repeat_degrees": 19.1, "k_mesh": [3, 3, 1], "structure_relaxed_by_PET_MAD": {"cell_angstrom": [[9.068, 0.0, 0.0], [-4.534, 7.853, 0.0], [0.0, 0.0, 28.696]], "elements": ["Ti", "Ti", "Ti", "Ti", "Ti", "Ti", "Ti", "Ti", "Ti", "B", "B", "B", "B", "B", "B", "B", "B", "B", "B", "B", "B", "B", "B", "B", "B", "B", "B", "Ti", "Ti", "Ti", "Ti", "Ti", "Ti", "Ti", "Ti", "Ti", "B", "B", "B", "B", "B", "B", "B", "B", "B", "B", "B", "B", "B", "B", "B", "B", "B", "B", "Ti", "Ti", "Ti", "Ti", "Ti", "Ti", "Ti", "Ti", "Ti", "B", "B", "B", "B", "B", "B", "B", "B", "B", "B", "B", "B", "B", "B", "B", "B", "B", "B", "Sc", "Sc", "Sc", "Sc", "Sc", "Sc", "Sc", "Sc", "Sc", "Sc", "Sc", "Sc", "Sc", "Sc", "Sc", "Sc", "Sc", "Sc", "Sc", "Sc", "Sc", "Sc", "Sc", "Sc", "Sc", "Sc", "Sc", "Sc"], "positions_angstrom": [[0.0, 0.0, 5.5], [-1.511, 2.618, 5.5], [-3.022, 5.235, 5.5], [3.023, 0.0, 5.5], [1.512, 2.618, 5.5], [0.0, 5.235, 5.5], [6.045, 0.0, 5.5], [4.534, 2.618, 5.5], [3.023, 5.235, 5.5], [0.0, 1.745, 7.03], [-1.511, 4.363, 7.03], [-3.022, 6.98, 7.03], [3.023, 1.745, 7.03], [1.511, 4.363, 7.03], [0.0, 6.98, 7.03], [6.045, 1.745, 7.03], [4.534, 4.363, 7.03], [3.023, 6.98, 7.03], [1.511, 0.873, 7.03], [0.0, 3.49, 7.03], [-1.511, 6.108, 7.03], [4.534, 0.873, 7.03], [3.023, 3.49, 7.03], [1.511, 6.108, 7.03], [7.556, 0.873, 7.03], [6.045, 3.49, 7.03], [4.534, 6.108, 7.03], [0.0, 0.0, 8.648], [-1.511, 2.618, 8.648], [-3.022, 5.235, 8.648], [3.022, 0.0, 8.648], [1.511, 2.618, 8.648], [0.0, 5.235, 8.648], [6.045, 0.0, 8.648], [4.534, 2.618, 8.648], [3.022, 5.235, 8.648], [0.002, 1.744, 10.262], [-1.513, 4.362, 10.259], [-3.022, 6.979, 10.263], [3.024, 1.746, 10.262], [1.514, 4.36, 10.258], [0.0, 6.981, 10.25], [6.046, 1.748, 10.26], [4.535, 4.363, 10.262], [3.026, 6.979, 10.259], [1.512, 0.873, 10.262], [0.001, 3.487, 10.259], [-1.512, 6.108, 10.258], [4.534, 0.875, 10.257], [3.023, 3.489, 10.262], [1.514, 6.107, 10.252], [7.56, 0.874, 10.259], [6.045, 3.492, 10.261], [4.536, 6.109, 10.262], [0.005, -0.002, 11.891], [-1.51, 2.618, 11.878], [-3.026, 5.236, 11.89], [3.018, 0.003, 11.875], [1.515, 2.612, 11.889], [0.0, 5.231, 11.855], [6.051, 0.003, 11.856], [4.534, 2.623, 11.889], [3.031, 5.231, 11.877], [-0.004, 1.742, 13.518], [-1.495, 4.369, 13.48], [-3.003, 6.976, 13.522], [3.04, 1.734, 13.517], [1.49, 4.374, 13.461], [0.018, 6.973, 13.387], [6.055, 1.738, 13.481], [4.523, 4.371, 13.522], [2.997, 6.99, 13.471], [1.529, 0.861, 13.516], [-0.003, 3.499, 13.475], [-1.482, 6.098, 13.46], [4.563, 0.862, 13.456], [3.014, 3.494, 13.52], [1.499, 6.115, 13.406], [7.546, 0.87, 13.482], [6.054, 3.494, 13.518], [4.518, 6.114, 13.525], [-1.286, 7.753, 15.222], [1.483, 2.618, 15.253], [2.839, 5.301, 15.236], [7.564, 2.64, 15.255], [4.568, 2.604, 15.271], [4.491, 7.845, 15.278], [-2.986, 5.266, 15.275], [0.257, 4.993, 17.802], [-2.261, 7.278, 18.114], [2.98, 2.742, 18.091], [3.691, 6.068, 18.144], [5.661, 0.457, 17.875], [6.17, 3.808, 18.136], [-0.227, 1.634, 18.15], [-0.266, 6.858, 20.604], [1.677, 1.249, 20.604], [2.325, 4.615, 20.604], [7.506, 0.127, 20.604], [4.916, 2.371, 20.604], [5.563, 5.736, 20.604], [-0.914, 3.493, 20.604], [0.382, 4.989, 23.196], [-2.209, 7.232, 23.196], [2.972, 2.745, 23.196], [3.62, 6.11, 23.196], [5.563, 0.501, 23.196], [6.211, 3.867, 23.196], [-0.266, 1.623, 23.196]]}, "structure_relaxed_by_DFT": {"cell_angstrom": [[9.068, 0.0, 0.0], [-4.534, 7.853, 0.0], [0.0, 0.0, 28.696]], "elements": ["Ti", "Ti", "Ti", "Ti", "Ti", "Ti", "Ti", "Ti", "Ti", "B", "B", "B", "B", "B", "B", "B", "B", "B", "B", "B", "B", "B", "B", "B", "B", "B", "B", "Ti", "Ti", "Ti", "Ti", "Ti", "Ti", "Ti", "Ti", "Ti", "B", "B", "B", "B", "B", "B", "B", "B", "B", "B", "B", "B", "B", "B", "B", "B", "B", "B", "Ti", "Ti", "Ti", "Ti", "Ti", "Ti", "Ti", "Ti", "Ti", "B", "B", "B", "B", "B", "B", "B", "B", "B", "B", "B", "B", "B", "B", "B", "B", "B", "B", "Sc", "Sc", "Sc", "Sc", "Sc", "Sc", "Sc", "Sc", "Sc", "Sc", "Sc", "Sc", "Sc", "Sc", "Sc", "Sc", "Sc", "Sc", "Sc", "Sc", "Sc", "Sc", "Sc", "Sc", "Sc", "Sc", "Sc", "Sc"], "positions_angstrom": [[0.0, 0.0, 5.5], [-1.511, 2.618, 5.5], [-3.022, 5.235, 5.5], [3.023, 0.0, 5.5], [1.512, 2.618, 5.5], [0.0, 5.235, 5.5], [6.045, 0.0, 5.5], [4.534, 2.618, 5.5], [3.023, 5.235, 5.5], [0.0, 1.745, 7.03], [-1.511, 4.363, 7.03], [-3.022, 6.98, 7.03], [3.023, 1.745, 7.03], [1.511, 4.363, 7.03], [0.0, 6.98, 7.03], [6.045, 1.745, 7.03], [4.534, 4.363, 7.03], [3.023, 6.98, 7.03], [1.511, 0.873, 7.03], [0.0, 3.49, 7.03], [-1.511, 6.108, 7.03], [4.534, 0.873, 7.03], [3.023, 3.49, 7.03], [1.511, 6.108, 7.03], [7.556, 0.873, 7.03], [6.045, 3.49, 7.03], [4.534, 6.108, 7.03], [0.0, 0.0, 8.648], [-1.511, 2.618, 8.648], [-3.022, 5.235, 8.648], [3.022, 0.0, 8.648], [1.511, 2.618, 8.648], [0.0, 5.235, 8.648], [6.045, 0.0, 8.648], [4.534, 2.618, 8.648], [3.022, 5.235, 8.648], [0.002, 1.744, 10.263], [-1.513, 4.362, 10.26], [-3.024, 6.981, 10.264], [3.022, 1.746, 10.264], [1.512, 4.361, 10.258], [-0.001, 6.981, 10.252], [6.045, 1.747, 10.259], [4.533, 4.363, 10.264], [3.024, 6.98, 10.258], [1.512, 0.872, 10.264], [-0.0, 3.489, 10.258], [-1.514, 6.108, 10.258], [4.533, 0.875, 10.258], [3.023, 3.49, 10.264], [1.511, 6.108, 10.253], [7.558, 0.873, 10.26], [6.043, 3.492, 10.263], [4.534, 6.108, 10.264], [-0.0, -0.001, 11.878], [-1.512, 2.618, 11.87], [-3.025, 5.237, 11.878], [3.02, 0.001, 11.869], [1.511, 2.617, 11.878], [-0.002, 5.233, 11.847], [6.046, 0.003, 11.849], [4.533, 2.62, 11.879], [3.024, 5.235, 11.87], [-0.008, 1.743, 13.504], [-1.499, 4.372, 13.47], [-3.008, 6.977, 13.517], [3.035, 1.736, 13.508], [1.485, 4.377, 13.459], [0.015, 6.972, 13.406], [6.052, 1.735, 13.472], [4.519, 4.371, 13.514], [2.993, 6.992, 13.461], [1.524, 0.865, 13.512], [-0.009, 3.503, 13.466], [-1.486, 6.097, 13.454], [4.559, 0.858, 13.458], [3.011, 3.496, 13.51], [1.495, 6.115, 13.414], [7.542, 0.868, 13.47], [6.05, 3.497, 13.506], [4.514, 6.114, 13.52], [-1.322, 7.767, 15.231], [1.474, 2.627, 15.241], [2.844, 5.297, 15.24], [7.556, 2.631, 15.244], [4.572, 2.602, 15.255], [4.513, 7.846, 15.267], [-3.018, 5.263, 15.273], [0.265, 4.963, 17.781], [-2.262, 7.268, 18.102], [2.991, 2.719, 18.028], [3.724, 6.056, 18.115], [5.672, 0.454, 17.836], [6.201, 3.804, 18.126], [-0.231, 1.662, 18.126], [-0.255, 6.84, 20.607], [1.688, 1.231, 20.607], [2.335, 4.597, 20.607], [7.517, 0.11, 20.607], [4.926, 2.353, 20.607], [5.574, 5.719, 20.607], [-0.903, 3.475, 20.607], [0.392, 4.971, 23.199], [-2.198, 7.214, 23.199], [2.983, 2.727, 23.199], [3.631, 6.093, 23.199], [5.574, 0.484, 23.199], [6.222, 3.849, 23.199], [-0.255, 1.605, 23.199]]}, "work_of_adhesion_is_capped": "The calculated work to part is larger than the metal's own work of cohesion, so the work of adhesion is the latter. The work to part is the interface's, and a margin of under about 0.1 J/m² doesn't settle which would break first.", "notes_on_the_results": {"warnings": ["The first layer's atoms have moved sideways against one another by 1.1 Å in rms, so that layer has turned or rearranged under the rest of the film, and the results are for that structure. In PET-MAD this placing takes 5.30 J/m² to part, against a median of 5.25 for all 16."]}, "run_times": ["search of a film's placings with PET-MAD (109 atoms): 87 s on 16 vCPUs (AMD EPYC).", "r²SCAN+rVV10 relaxation of a slab, 6 runs (28 to 109 atoms): 23 to 749 s each on 16 vCPUs (AMD EPYC, Intel Xeon)."]}